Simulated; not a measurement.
{"formula": "La2Mg3Ni2Al", "space_group": "Cm", "property": "orbital make-up of the electronic states", "method": {"name": "r²SCAN, with Löwdin's projections of the states", "program": "our DFT code", "known_error": "In our tests on 61 crystals, our DFT code and VASP agreed within 0.05 eV on a centre and 1 point on a share nine times in ten, but another choice of orbitals often changes a share by 10 to 60% of itself, and typically moves a centre by 0.1 eV, or by 0.3 for an early metal's d and 0.7 for a metal's p."}, "notes": ["Our DFT code projects the states on free atoms' orbitals, made orthogonal by Löwdin's method, and our own script averages over energy, so counts and shares are approximate.", "A shell's centre is the mean energy of the middle 80% of its filled states, over all its element's atoms, and its marks are the means around their 10% and 90% points. Its count includes its share of the bonds, so a formally empty shell has one too.", "Energies are from the Fermi level, and states are counted down to −12 eV, or −17 for La 5d and Al 3p. A shell may have gaps between its marks, so its centre is a mean and needn't be a level. Weight in a distant band can pull a mark far out, and the centre too.", "Densities of states are of both spins, and are converged to about 5%, except beside narrow peaks and in dips. Those at the Fermi level are averaged over about 0.1 eV, so beside a steep edge they take in its tail.", "The rest of the states lies in shells that aren't named, such as most elements' outer s, or in no orbital, as between the atoms. Most metals' empty p shells aren't projected on, so their neighbours' counts and shares take in part of that weight.", "The d shell of La is wide enough to take in part of the neighbours' states, so its weight in the filled states and at the Fermi level can be too high.", "The f shell of La is empty in the free atom, so its count is mixed in from other states, and its weight in the filled states and at the Fermi level depends much on the projection."], "structure": {"cell": {"a": 9.962, "b": 4.376, "c": 7.843, "beta": 90.43}, "sites": [["La", "2a", 0, 0, 0], ["La", "2a", 0.1042, 0, 0.5156], ["Mg", "2a", 0.3905, 0, 0.3068], ["Mg", "2a", 0.3907, 0, 0.7013], ["Mg", "2a", 0.7083, 0, 0.1963], ["Ni", "2a", 0.2556, 0, 0.985], ["Ni", "2a", 0.8264, 0, 0.5197], ["Al", "2a", 0.7117, 0, 0.811]], "relaxed_in": "r²SCAN", "starting_structure": "a calculated one from the Open Quantum Materials Database"}, "values": {"filled_shells": {"La 5d": {"electrons_per_atom": 2.7, "centre_eV": -1.94, "lower_mark_eV": -4.2, "upper_mark_eV": -0.3}, "La 4f": {"electrons_per_atom": 0.2, "centre_eV": -1.35, "lower_mark_eV": -2.6, "upper_mark_eV": -0.3}, "Ni 3d": {"electrons_per_atom": 9.0, "centre_eV": -1.83, "lower_mark_eV": -2.5, "upper_mark_eV": -1.1}, "Al 3p": {"electrons_per_atom": 2.6, "centre_eV": -2.22, "lower_mark_eV": -4.3, "upper_mark_eV": -0.4}}, "states_at_the_fermi_level_per_eV_per_atom": 0.43, "mean_states_per_eV_per_atom_in_ranges_from_the_fermi_level": {"−1.5 to 0 eV": 0.75, "−0.3 to 0 eV": 0.51, "0 to 0.3 eV": 0.41, "0 to 1.5 eV": 0.61}, "shares_at_the_fermi_level_percent": {"La 5d": 41, "Ni 3d": 17, "Al 3p": 12, "La 4f": 4, "the rest": 26}, "states_at_the_fermi_level_per_eV_per_atom_of_its_element": {"La 5d": 0.69, "La 4f": 0.07, "Ni 3d": 0.29, "Al 3p": 0.43}}, "ground_state": {"method": "r²SCAN", "program": "our DFT code", "energy_above_hull_meV_per_atom": 17, "magnetic_order": "none"}, "notes_on_the_results": {"notes": ["Within 1.5 eV of the Fermi level the density of states, per eV and atom and averaged over about 0.1 eV, is highest (1.70) at the lower end of that range. Within 1.5 eV of the Fermi level it is lowest (0.39) at +0.10 eV."]}, "run_times": {"this_property": ["Our DFT code, r²SCAN single point with density of states (8 atoms, 405 k-points, 2,304-point k-mesh for the density of states): 77 s on 16 vCPUs (AMD EPYC)."]}}